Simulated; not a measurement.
{"formula": "SrS3O9", "space_group": "P2_1", "property": "Bader charges", "method": {"name": "r²SCAN, with Bader's analysis of the density", "program": "our DFT code", "known_error": "In our tests on over 100 crystals, our DFT code's and VASP's mean charges of an element differed by 0.01 e in the median, and by about 0.3 e at most, in perchlorates, where our DFT code's match a calculation with all the electrons."}, "notes": ["Sites are numbered by element in the order of the structure's list, and are given only where an element's atoms differ by 0.05 e or more.", "A Bader charge is not an oxidation state: in a salt it's usually smaller, and in an alloy it also counts how the atoms share the space.", "Our own script averages the atoms' charges, and gives any maximum of the density on a bond between two like atoms of a non-metal or metalloid to those atoms.", "The remaining notes are on the crystal's structure and ground state.", "The gap in r²SCAN is typically 20 to 30% too narrow, by our tests."], "caution": "The crystal's structure or ground state is in some doubt; see the notes after the results.", "structure": {"cell": {"a": 7.148, "b": 7.63, "c": 8.639, "beta": 125.76}, "sites": [["Sr", "2a", 0.072, 0, 0.3409], ["S", "2a", 0.055, 1.0012, 0.7429], ["S", "2a", 0.3063, 0.3975, 0.2221], ["S", "2a", 0.4626, 0.8457, 0.178], ["O", "2a", 0.0729, 0.8232, 0.6951], ["O", "2a", 0.2013, 0.5246, 0.3095], ["O", "2a", 0.1754, 0.4395, 1.0213], ["O", "2a", 0.0475, 0.1339, 0.6187], ["O", "2a", 0.2781, 0.2213, 0.2657], ["O", "2a", 0.2167, 1.0451, 0.9436], ["O", "2a", 0.3544, 0.854, 0.2761], ["O", "2a", 0.335, 0.4553, 0.7405], ["O", "2a", 0.5417, 0.46, 0.332]], "relaxed_in": "r²SCAN", "starting_structure": "a calculated one from the Alexandria database"}, "values": {"mean_charges_e": {"Sr": 1.77, "S": 3.51, "O": -1.37}, "charges_of_unlike_sites_e": {"S1": 4.01, "S2": 4.01, "S3": 2.52, "O1": -1.42, "O2": -1.29, "O3": -1.42, "O4": -1.41, "O5": -1.41, "O6": -1.33, "O7": -1.3, "O8": -1.31, "O9": -1.41}, "mean_basin_volumes_Å3": {"Sr": 17.8, "S": 7.3, "O": 16.6}}, "ground_state": {"method": "r²SCAN", "program": "our DFT code", "energy_above_hull_meV_per_atom": 21, "magnetic_order": "none"}, "notes_on_the_results": {"notes": ["The remaining notes are on the crystal's structure and ground state.", "The crystal's relaxation moved far from the starting structure."]}, "run_times": {"this_property": ["Our DFT code, r²SCAN single point with Bader charges (26 atoms, 120 k-points): 29 s on 16 vCPUs (AMD EPYC)."]}}